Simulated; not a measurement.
{"formula": "TaCoIr2", "space_group": "P4/mmm", "property": "magnetic ground state among collinear orders", "method": {"name": "r²SCAN", "program": "dft", "known_error": "On metals of V to Ni other than oxides and halides in our tests, it told rightly whether a magnet has a net moment or is an antiferromagnet in 82 of 96, made strong magnets' net moments 14% too large on average, and gave moments to 13 of 22 that have no magnetic order. Its competing phases and elements may have used any of our builds. Put on one zero, their energies agreed within 0.13 meV per atom in nine of ten, but about one magnetic run in fifty ended in another state."}, "notes": ["The moments are spins alone, and a site's is that within a sphere whose radius is about 0.4 of its atom's shortest bond.", "The values with spin–orbit coupling rest on a further run, with no atom moved and the spins started along c. All the others leave it out.", "r²SCAN puts the magnetic metals Cr, Fe and Co too low in energy beside many of their compounds, so one that has been made can seem unstable, most of all where that element is among its competing phases.", "Plain r²SCAN's moments in the antiferromagnetic metals that we tested were about right where the measured ones are large, but 1 to 2 μB too high where those are about 2 μB or less. Plain r²SCAN also gives moments, small or large, to many metals that have no magnetic order."], "caution": "Some of these results are doubtful; see the notes after them.", "structure": {"cell": {"a": 3.882, "c": 3.739}, "sites": [["Ta", "1a", 0, 0, 0], ["Co", "1c", 0.5, 0.5, 0], ["Ir", "2e", 0, 0.5, 0.5]], "relaxed_in": "r²SCAN", "starting_structure": "a calculated one from the Alexandria database"}, "values": {"magnetic_order": "antiferromagnetic", "kind_of_order_is_decided_in_this_method": true, "net_moment_μB_per_formula_unit": 0.0, "site_moments_μB": {"Co": [1.44, -1.44]}, "with_spin_orbit": {"sizes_of_spin_moments_μB": {"Co": 1.44}}, "without_it_on_the_same_k_points": {"sizes_of_spin_moments_μB": {"Co": 1.44}}, "list_of_orders": [{"order": "the ground state's order (spins opposed in none of the Co–Co pairs at 3.76 Å and all at 3.84 Å)", "energy_meV_per_magnetic_atom": -50}, {"order": "spins opposed in all of the Co–Co pairs at 3.76 Å and none at 3.84 Å", "energy_meV_per_magnetic_atom": -49}, {"order": "spins opposed in all of the Co–Co pairs at 3.76 Å and 1/4 at 3.84 Å", "energy_meV_per_magnetic_atom": -39}, {"order": "spins opposed in all of the Co–Co pairs at 3.76 Å and half at 3.84 Å (1.0 μB on Co)", "energy_meV_per_magnetic_atom": -21}, {"order": "no moments", "energy_meV_per_magnetic_atom": 0}]}, "ground_state": {"method": "r²SCAN", "program": "dft", "energy_above_hull_meV_per_atom": 5}, "notes_on_the_results": {"notes": ["By their coarse meshes of k-points, the list's energies can be several meV off.", "Spins are parallel out to 3.74 Å, and opposed in all of the Co–Co pairs at 3.88 Å and in all at 5.39 Å. The spins form alternating (110) layers, 2.7 Å apart. Only some starts reach its moments, and DFT often gives such a metal moments that the real one lacks, so this one's may not be real.", "This is the lowest state found from ten collinear starts. The list's distances and energies, per Co, are from rougher runs with fewer k-points, on the structure relaxed from parallel spins. With the two compared states relaxed and with the full k-points, this state lies 61 meV per Co below the state without moments. The list leaves out further states, from −19.8 up."]}}